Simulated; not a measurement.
{"formula": "LuBiO3", "space_group": "R3c", "property": "spin–orbit splittings at the band edges", "method": {"name": "r²SCAN with spin–orbit coupling", "program": "dft", "known_error": "In our tests on 11 semiconductors with no atom heavier than tellurium, r²SCAN's split-off energies were typically 5% under the measured ones (in Carrier and Wei, arXiv:cond-mat/0403409), while its gaps are usually too narrow, and its spin splittings have had only one test against measurement (Sakano et al., arXiv:1205.3005)."}, "notes": ["The bands, and so the gap, were made self-consistent with spin–orbit coupling, with no atom moved.", "r²SCAN puts lutetium's filled 4f level too high, so it may form the valence top here or mix into it, where a real crystal's doesn't.", "Coordinates of k are in the reciprocal axes of the conventional cell.", "The remaining notes are on the crystal's structure and ground state.", "With spin–orbit coupling a gap in r²SCAN is usually too narrow, so it needn't be nearer the real one than the gap without."], "caution": "The crystal's structure or ground state is in some doubt; see the notes after the results.", "structure": {"cell": {"a": 5.955, "c": 14.895}, "sites": [["Lu", "6a", 0, 0, 0], ["Bi", "6a", 0, 0, 0.2121], ["O", "18b", 0.0369, 0.4258, 0.2755]], "relaxed_in": "r²SCAN", "starting_structure": "a calculated one from the Materials Project"}, "values": {"r²SCAN_gap_without_the_coupling_eV": 3.48, "r²SCAN_gap_with_the_coupling_eV": 2.98, "valence_top_at": "near k = (0.3, 0.03, 0.21)", "conduction_bottom_at": "near k = (0.12, 0.44, 1)", "valence_spin_splitting_meV": 30, "conduction_spin_splitting_meV": 280, "conduction_spin_splitting_coefficient_α_eV_Å": 1.1}, "ground_state": {"method": "r²SCAN", "program": "dft", "energy_above_hull_meV_per_atom": 42, "magnetic_order": "none"}, "notes_on_the_results": {"notes": ["Without the coupling, the conduction edge at the zone-boundary point k = (0, 0.5, 1) has three levels within 1.27 eV. With it, the second pair of levels there lies 745 meV higher than the first, and the third 1.91 eV higher. The closest fit to one threefold level has a split-off energy of 1.28 eV, with the reverse of the coupling's sign in p orbitals. That doesn't count as a value, since levels so far apart may be unrelated, and fit by chance.", "Without the coupling, the valence edge isn't a threefold level that lies clear of the other bands, so it gets no split-off energy.", "Spins at the valence edge: the band's two branches lie 30 meV apart. The edge is a valley away from the k-points at which time reversal makes them meet, so it has no linear coefficient.", "Spins at the conduction edge: the band's two branches lie 280 meV apart. The edge lies 0.132 Å⁻¹ from the zone-boundary point k = (0, 0.5, 1), where time reversal makes them meet, and 77 meV lower than the band there. Near that point they part by 2αk, with a linear coefficient α of 1.11 eV Å along [1 0 0], 0.26 roughly along [1 2 2], and next to nothing at right angles to both. The spins keep mostly to one axis, along [0 0 1]. Their component along it makes up 95% of their squared length, with each direction of k weighted by its splitting squared. By the same measure, Rashba's pattern makes up 71%.", "The remaining notes are on the crystal's structure and ground state.", "Another structure of this formula, one built by analogy in space group C2/c, lies 11 meV per atom below the crystal.", "Without spin–orbit coupling, a wide gap in r²SCAN of an oxide of Bi is typically within about 10% of the measured edge of absorption."]}, "run_times": {"this_property": ["r²SCAN+SOC single point with band energies (10 atoms, 4×4×4 k-mesh, with a search for the band edges over many further k-points): 16 s on 16 vCPUs (AMD EPYC)."]}}